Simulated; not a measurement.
{"formula": "Dy3CuSiS7", "space_group": "P6_3", "property": "piezoelectric response", "method": {"name": "r²SCAN, from the Berry phases and stresses of strained cells, the Born charges and the vibrations at Γ, at 0 K", "program": "our DFT code", "known_error": "In our tests of r²SCAN on three crystals like wurtzite, d₃₃ was 2 to 20% from the measured one, and a soft crystal's coefficients, or those whose electrons' and atoms' parts largely cancel, can be much further off; none of those tests used our PAW files with 4f in the core."}, "notes": ["The coefficients are the independent ones of one domain, in Voigt's notation, with x along a and y in the plane of a and b. e is for a held strain, and d for a free crystal. Both change sign in the inverted crystal.", "The remaining notes are on the crystal's structure and ground state.", "Dy is calculated as trivalent, with its 4f electrons held in the core, so their moment and levels are left out. Its PAW file is pslibrary's, regenerated with an added f projector that was set by agreement with VASP.", "r²SCAN puts Cu's and Ag's filled d levels too high, so such a compound's gap is typically 0.6 to 1.1 eV too narrow, and can close."], "structure": {"cell": {"a": 9.862, "c": 5.689}, "sites": [["Dy", "6c", 0.1291, 0.3574, 0], ["Cu", "2a", 0, 0, 0.4563], ["Si", "2b", "1/3", "2/3", 0.5892], ["S", "2b", "1/3", "2/3", 0.2201], ["S", "6c", 0.0943, 0.257, 0.4721], ["S", "6c", 0.1067, 0.5833, 0.7378]], "relaxed_in": "r²SCAN", "starting_structure": "a calculated one from the Materials Project"}, "values": {"largest_longitudinal_e_C_per_m2": 1.51, "largest_longitudinal_d_pC_per_N": 29.7, "largest_shear_d_pC_per_N": 33.2, "size_of_hydrostatic_d_pC_per_N": 6.6, "largest_longitudinal_g_mV_m_per_N": 147, "largest_thickness_coupling_k2_percent": 13.9, "largest_shear_thickness_coupling_k2_percent": 15.5, "largest_clamped_film_e31f_C_per_m2": 1.33, "largest_harvesting_figure_GPa": 10.3, "e_C_per_m2": {"e14": -0.08, "e15": -0.29, "e31": -0.43, "e33": 1.51}, "d_pC_per_N": {"d14": -1.9, "d15": -7.1, "d31": -11.6, "d33": 29.7}, "elastic_constants_GPa": {"C11": 139, "C12": 44.4, "C13": 57.0, "C33": 95.3, "C44": 41.5}}, "ground_state": {"method": "r²SCAN", "program": "our DFT code", "energy_above_hull_meV_per_atom": 0, "magnetic_order_without_4f_moments": "none"}, "notes_on_the_results": {"notes": ["The longitudinal e is largest in size along c, at +1.51 C/m². Of that, +0.16 comes from the electrons with the atoms held, and +1.35 from the atoms' shifts, to which the vibration at 172 cm⁻¹ (66% S and 25% Dy, by kinetic energy) gives +0.85.", "A plate's most nearly longitudinal thickness vibration has a coupling k² of up to 13.9%, with the plate's normal along c. Along it, the static permittivity with the cell held is 16.7, and the stiffness against stretching is 95 GPa. A shear thickness vibration's k² is up to 15.5%, with the normal along any direction 33° from c. Its motion is along (x, y, z) = (0.77, −0.03, −0.64) if the normal lies between x and z, with an e of 0.88 C/m² in size and a stiffness at zero field of 29.8 GPa. The static permittivity along that normal is 16.0.", "In a film that its substrate holds in the plane, the transverse coefficient e₃₁,f, which is the charge on its faces for a stretch in the plane, is up to 1.33 C/m² in size, with the film's normal along c. With that normal, e₃₁,f is −1.33 C/m² for any stretch in the plane. Of the −1.33, −0.15 comes from the electrons with the atoms held, and −1.18 from the atoms' shifts. The harvesting figure e₃₁,f²/ε is up to 10.3 GPa, with the normal along c, where the film's relative permittivity is 19.4.", "In size, the largest longitudinal d is 29.7 pC/N, along c. The largest voltage coefficient g of a plate with electrodes on its faces, which is d over the free crystal's permittivity, both along its normal, is 147 mV m/N, along c. The largest shear coefficient of any cut is 33.2 pC/N in size, with the field along any direction 34° from c, and the shear in a plane that contains the field. The hydrostatic coefficient, which is the polarisation that an equal pressure on all sides gives, is 6.6 pC/N in size. For a field along the polar axis, in whichever sense gives the larger result, the least of the three principal strain coefficients is −11.6 pC/N."]}, "run_times": {"this_property": ["Our DFT code, r²SCAN DFPT Γ-point phonons, permittivity and Born charges with their ground state (24 atoms, 45 k-points, 288-point k-mesh for the field's response in a reduced basis): 28 min on 16 vCPUs (Intel Xeon).", "Our DFT code, r²SCAN single point with Berry-phase polarisation, 3 runs (24 atoms, 45 k-points): 42 to 43 s each on 4 vCPUs (Intel Xeon), summing to 2.1 min.", "Our DFT code, r²SCAN single point with Berry-phase polarisation, 2 runs (24 atoms, 45 k-points): 27 to 32 s each on 16 vCPUs (Intel Xeon).", "Together these used 7.9 vCPU-hours."]}}